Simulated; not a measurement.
{"formula": "Sr4SbBr5", "space_group": "Immm", "property": "band gap", "method": {"name": "HSE06, without phonons or spin–orbit coupling, but for the values that name the coupling", "program": "dft", "known_error": "In our tests on 150 semiconductors to which it gave 1 to 4 eV, HSE06 missed the measured gap by 0.3 eV on average, and was up to about 1 eV too narrow in ionic ones."}, "notes": ["The change that spin–orbit coupling makes to the gap is from HSE06 made self-consistent with it.", "In our tests on 16 gaps under 4 eV, HSE06 with the coupling was 0.2 eV narrower than measured on average, and it can be 1 eV narrower in an ionic crystal."], "values": {"band_gap_eV": 2.07, "gap_type": "direct", "valence_top_at": "Γ", "conduction_bottom_at": "Γ", "least_direct_gap_eV": 2.07, "band_gap_with_spin_orbit_eV": 1.99, "least_direct_gap_with_spin_orbit_eV": 1.99}, "structure": {"cell": {"a": 4.726, "b": 8.473, "c": 17.831}, "sites": [["Sr", "4g", 0, 0.2478, 0], ["Sr", "4i", 0, 0, 0.3149], ["Sb", "2c", 0.5, 0.5, 0], ["Br", "2b", 0, 0.5, 0.5], ["Br", "8l", 0, 0.2493, 0.1724]], "relaxed_in": "r²SCAN+rVV10", "starting_structure": "a calculated one from the Alexandria database"}, "ground_state": {"method": "r²SCAN+rVV10", "program": "dft", "energy_above_hull_meV_per_atom": 31, "band_gap_eV": 1.67, "band_gap_with_spin_orbit_eV": 1.59, "magnetic_order": "none"}, "notes_on_the_results": {"notes": ["The remaining notes are on the crystal's structure and ground state.", "The crystal's relaxation began in space group C2/m with 10 atoms in the primitive cell, and ended within 0.03 Å of the higher symmetry of space group Immm."]}, "run_times": {"this_property": ["HSE06 single point with band energies (10 atoms, 36 k-points, bands at 5 k-points): 33 s on 16 vCPUs (Intel Xeon).", "HSE06 single point (10 atoms, 15 k-points): 6 s on 16 vCPUs (AMD EPYC).", "HSE06+SOC single point (10 atoms, 15 k-points): 47 s on 16 vCPUs (Intel Xeon).", "Together these used 23 vCPU-minutes."]}}